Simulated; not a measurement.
{"formula": "NaInNpCl6", "space_group": "P-31c", "property": "Mössbauer parameters", "of": {"nucleus": "237Np"}, "method": {"name": "r²SCAN", "program": "dft", "known_error": "In our tests its isomer shifts missed 6 measured ones by 6 mm/s on average, of a range of 92."}, "notes": ["The parameters are for atoms at rest. They are calculated with harder PAW data than usual. Velocities are for the γ ray of 59.54 keV. They are calculated without the U, on the structure and in the magnetic order that r²SCAN+U gave. The coupling is eQVzz, for the ground level's tabulated quadrupole moment Q of +3886 mb (Stone, IAEA, INDC(NDS)-0833, 2021).", "The isomer shift is against NpAl₂, from the density at the nucleus by a straight line that is fitted to the measured shifts of 6 sites. So few sites, of which only one is in a metal, make the known error itself unsure. The one of Np(VI) was missed by 16 mm/s when it was left out of the fit. We haven't compared this nucleus's calculated couplings with measured ones.", "Spin–orbit coupling is left out, which can move the gradients at and beside In and Np. In our tests it moved some heavy elements' by next to nothing, and Bi's in Bi₂Se₃ by over half.", "The gradients are those of the magnetic state, whose order, uneven filling of the orbitals or slight distortion can give a site a gradient or an asymmetry that the structure's symmetry forbids.", "The remaining notes are on the crystal's structure and ground state.", "The ground state's moments on neptunium are the spins alone, without the orbital moments that spin–orbit coupling brings. The real moments on neptunium, and their order, may be quite different, or they may vanish.", "r²SCAN+U can choose the wrong magnetic order, or give one to a crystal that really has none."], "caution": "The crystal's structure or ground state is in some doubt; see the notes after the results.", "values": {"sites": {"Np": {"isomer_shift_mm_per_s": -4, "quadrupole_coupling_mm_per_s": null}}}, "structure": {"cell": {"a": 7.087, "c": 13.314}, "sites": [["Na", "2c", "1/3", "2/3", 0.25], ["In", "2b", 0, 0, 0], ["Np", "2d", "2/3", "1/3", 0.25], ["Cl", "12i", 0.0195, 0.3737, 0.6375]], "relaxed_in": "r²SCAN+U (U = 1 eV on Np)", "starting_structure": "a calculated one from the Alexandria database"}, "ground_state": {"method": "r²SCAN+U", "program": "dft", "energy_above_hull_meV_per_atom": 120, "magnetic_order": "ferromagnetic", "kind_of_order_is_decided_in_this_method": false}, "notes_on_the_results": {"notes": ["At Np the calculation gives a quadrupole coupling eQVzz of +2.94 mm/s, from Vzz = +1.50 along c and η = 0, with Vzz in 10²¹ V/m².", "No quadrupole coupling is given as a value, since the f shell may be partly filled, and this calculation can't be relied on for which of its orbitals are filled.", "No hyperfine field is given, since at Np it usually comes mostly from the 5f electrons' orbital moment, which needs spin–orbit coupling.", "The remaining notes are on the crystal's structure and ground state.", "The magnetic order is undecided, since the lowest states are too close to rank with confidence. The spins lie 7.1 Å or more apart and hardly couple, so they would be paramagnetic at all but the lowest temperatures.", "The electrons with a U may settle in several states, and this is the lowest that a search found in this cell."]}, "run_times": {"this_property": ["r²SCAN single point (18 atoms, 32 k-points, spin-polarised): 28 s on 4 vCPUs (AMD EPYC).", "r²SCAN single point (18 atoms, 75 k-points, spin-polarised): 23 s on 16 vCPUs (Intel Xeon).", "r²SCAN single point with electric field gradients (18 atoms, 75 k-points, spin-polarised, 800 eV cutoff): 30 s on 16 vCPUs (AMD EPYC).", "Together these used 16 vCPU-minutes."]}}